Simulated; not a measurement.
{"material": "P6₃/mmc Ta₂AlC(0001) on I4/mcm CuAl₂(110)", "family": "joints between two conductors", "design": {"substrate": "CuAl2", "film": "Ta2AlC", "fit": 1}, "method": "One abrupt interface between two stoichiometric slabs in vacuum, at 0 K, with the film strained to the substrate. Indices are on the axes of each space group's standard setting. Each crystal was relaxed beforehand in r²SCAN+rVV10 in VASP. The learned potential PET-MAD ranked its faces and endings, and with D3 chose the arrangement, and but for magnetic metals and some other magnets set the film's thinning and inner displacements and each slab's far face, which DFT holds as they are. r²SCAN+rVV10 in our DFT code (PAW, 480 eV, dipole correction) relaxed up to 6 Å on each side of the interface, and the same atoms of each slab alone, for up to three pairs of endings. The values are those of the pair with the highest work of separation less the cost of its two cuts, which is the potential's less what the bare slabs gain in DFT.", "check_against_measurements": {"summary": "The works were compared with published values for 30 pairs. The 6 pairs of solid elements, whose values rest on estimated surface energies, were 0.27 J/m² off (root mean square), but the 24 of a metal on a carbide, nitride or boride, mostly measured as liquid drops and then raised by 28% (the median by which the solid metals' calculated surface energies exceed their liquids' measured surface tensions), were 1.3 J/m² too high on average, and their differences hardly beat predicting none (1.15 against 1.26 J/m²). The work functions of 41 faces, nearly all of elements, were 0.31 eV off, and 0.11 eV too low on average. Works between other compounds, and the distance, are unchecked. About a fifth of the library was added after this comparison: most of its magnets, ordered alloys and semimetals, every crystal of over 24 atoms, and those with Pr, Nd or a noble gas.", "properties": {"work of separation": {"bar": "missed, with an error in a change of 1.18 J/m², against a bar of 0.45 and 1.44 for predicting no change", "least_change_taken_as_resolved": "1.45 J/m²"}, "contact potential": {"bar": "missed, with an error in a change of 0.41 eV, against a bar of 0.30 and 0.82 for predicting no change", "least_change_taken_as_resolved": "0.45 eV"}}}, "warnings": ["Nothing tests how far the two crystals would react in time, or whether this interface could be grown. Other faces, endings or oxygen contents can give very different values."], "substrate": {"formula": "CuAl2", "space_group": "I4/mcm", "lattice_lengths_A": [5.99, 5.99, 4.791], "face": "(110)", "cells_in_the_ending": 1, "outer_planes_before_relaxing": "Al₂, Al at 1.3 Å, Cu₂ at 2.1 Å, Al at 2.9 Å", "on_the_relaxed_bare_face": "each element's outermost atom lies at a depth of 0.0 Å for Al and 2.2 Å for Cu", "bare_work_function_eV": 4.49}, "film": {"formula": "Ta2AlC", "space_group": "P6_3/mmc", "lattice_lengths_A": [3.068, 3.068, 13.912], "face": "(0001)", "cells_in_the_ending": 1, "outer_planes_before_relaxing": "Ta, C at 1.3 Å, Ta at 2.5 Å", "on_the_relaxed_bare_face": "each element's outermost atom lies at a depth of 0.0 Å for Ta, 1.1 Å for C and 4.6 Å for Al", "note": "The lattice lengths are the unstrained crystal's, and the bare levels the strained film's.", "bare_work_function_eV": 5.03}, "fit": "7 cells of Ta₂AlC(0001) on 3 of CuAl₂(110), with [1-540] along [1-13], in 60.9 Å² and 110 atoms; the film is strained by +4.4% and +2.2% in the plane and −2.6% along its normal", "values": {"work_of_separation_J_per_m2": 3.91, "shortest_distance_across_A": 2.65, "contact_potential_eV": 0.54}, "standard_errors": {}, "definitions": {"work_of_separation_J_per_m2": "The energy to part the interface into two relaxed slabs, with the film still strained.", "shortest_distance_across_A": "The shortest distance between an atom of the substrate and one of the film.", "contact_potential_eV": "The film's work function less the substrate's, on the bare faces that join."}, "search": ["the learned potential PET-MAD, with D3's dispersion, relaxed 32 placings of 4 pairs of endings, and has a work of separation of 4.30 J/m² for this one", "CuAl₂ ends, before relaxing and in one cell of its face, in Al₂, Al at 1.3 Å, Cu₂ at 2.1 Å, Al at 2.9 Å", "Ta₂AlC ends, before relaxing and in one cell of its face, in Ta, C at 1.3 Å, Ta at 2.5 Å"], "other_endings": ["in the same DFT with CuAl₂ ending in Al, Cu₂ at 0.8 Å, Al at 1.5 Å, Al₂ at 2.9 Å, which ranks 0.25 J/m² behind: contact potential +0.63 eV and work of separation 3.63 J/m², with a bare work function of 4.40 eV for CuAl₂ and Ta–Al nearest across (its joined cell's furthest atom, of Al, moved 1.01 Å)"], "bonding": "shortest distance across 2.65 Å (Ta–Al, the film's atom first); contacts within 1.17 times their covalent radii and 0.7 Å of both atoms' shortest: Ta–Al 36.1 per nm² at 2.65–3.32 Å", "structure": {"cell_A": [[7.187, 4.236, 0.0], [-7.187, 4.236, 0.0], [0.0, 0.0, 38.4]], "symbols": "Al Cu Cu Al Al Al Al Cu Cu Al Al Al Al Cu Cu Al Al Al Al Cu Cu Al Al Al Al Cu Cu Al Al Al Al Cu Cu Al Al Al Al Cu Cu Al Al Al Al Cu Cu Al Al Al Al Cu Cu Al Al Al Al Ta C Ta Al Ta C Ta Al Ta C Ta Al Ta C Ta Al Ta C Ta Al Ta C Ta Al Ta C Ta Al Ta C Ta Al Ta C Ta Al Ta C Ta Al Ta C Ta Al Ta C Ta Al Ta C Ta Al Ta C Ta", "substrate_atoms": 54, "positions_from_the_learned_potential_A": [[2.39, 6.36, 6.97], [-5.99, 4.24, 7.41], [-3.59, 4.24, 7.4], [-0.0, 6.35, 8.12], [-4.79, 3.49, 9.51], [2.39, 4.99, 9.51], [0.0, 6.35, 10.84], [-3.59, 4.24, 11.6], [-5.99, 4.24, 11.6], [2.4, 6.35, 12.37], [-0.0, 7.69, 13.7], [0.0, 5.0, 13.7], [2.39, 6.4, 15.06], [-6.04, 4.23, 15.8], [-3.58, 4.23, 15.82], [-0.07, 6.37, 17.58], [-4.94, 4.4, 17.98], [2.58, 5.51, 17.84], [-2.4, 6.36, 6.97], [3.59, 4.24, 7.41], [5.99, 4.24, 7.4], [2.4, 2.12, 8.12], [4.79, 3.49, 9.51], [-2.4, 4.99, 9.51], [2.4, 2.12, 10.84], [5.99, 4.24, 11.6], [3.59, 4.24, 11.6], [-2.4, 6.35, 12.37], [2.39, 3.52, 13.67], [-4.79, 4.99, 13.68], [-2.24, 6.31, 15.09], [3.6, 4.27, 15.78], [5.96, 4.18, 15.78], [2.38, 2.15, 16.04], [4.23, 3.1, 17.89], [-2.13, 4.41, 17.97], [-0.0, 2.12, 6.97], [-1.2, 4.24, 7.41], [1.2, 4.24, 7.4], [-2.4, 2.12, 8.12], [-0.0, 3.49, 9.51], [-0.0, 0.75, 9.51], [-2.4, 2.12, 10.84], [1.2, 4.24, 11.6], [-1.2, 4.24, 11.6], [0.0, 2.12, 12.37], [-2.39, 3.47, 13.7], [4.79, 5.01, 13.68], [-0.1, 2.11, 15.04], [-1.15, 4.21, 15.81], [1.21, 4.35, 15.81], [-2.37, 2.11, 16.61], [0.6, 3.27, 17.92], [-0.55, 0.64, 17.95], [3.06, 5.78, 31.43], [1.69, 6.99, 29.26], [-3.79, 3.36, 28.05], [3.06, 5.79, 26.83], [1.69, 7.0, 24.65], [3.09, 5.8, 22.45], [-3.78, 3.34, 21.21], [1.65, 6.95, 20.03], [-0.02, 6.39, 31.43], [-1.39, 7.59, 29.26], [0.32, 8.2, 28.05], [-0.02, 6.39, 26.83], [-1.39, 7.61, 24.65], [-0.01, 6.4, 22.49], [0.33, 8.21, 21.28], [-1.36, 7.56, 20.07], [1.0, 3.36, 31.43], [-0.37, 4.57, 29.26], [1.35, 5.18, 28.05], [1.01, 3.37, 26.83], [-0.36, 4.58, 24.65], [0.99, 3.37, 22.48], [1.36, 5.17, 21.29], [-0.37, 4.6, 20.09], [4.08, 2.76, 31.43], [2.71, 3.96, 29.26], [4.43, 4.57, 28.05], [4.09, 2.76, 26.83], [2.72, 3.98, 24.65], [4.09, 2.78, 22.48], [4.44, 4.59, 21.22], [2.71, 3.95, 20.08], [-2.08, 3.97, 31.43], [-3.45, 5.17, 29.26], [-1.73, 5.78, 28.05], [-2.07, 3.97, 26.83], [-3.44, 5.19, 24.65], [-2.08, 3.94, 22.45], [-1.73, 5.78, 21.31], [-3.45, 5.21, 20.11], [-1.05, 0.94, 31.43], [-2.42, 2.15, 29.26], [-0.71, 2.76, 28.05], [-1.05, 0.95, 26.83], [-2.41, 2.16, 24.65], [-1.06, 0.96, 22.45], [-0.73, 2.75, 21.22], [-2.42, 2.14, 19.89], [-5.16, 4.57, 31.43], [0.66, 1.54, 29.26], [2.37, 2.15, 28.05], [-5.16, 4.58, 26.83], [0.67, 1.56, 24.65], [-5.14, 4.56, 22.47], [2.38, 2.16, 21.31], [0.7, 1.55, 20.08]], "relaxed_positions_A": [[2.39, 6.36, 6.97], [-5.99, 4.24, 7.41], [-3.59, 4.24, 7.4], [-0.0, 6.35, 8.12], [-4.79, 3.49, 9.51], [2.39, 4.99, 9.51], [0.0, 6.35, 10.84], [-3.59, 4.24, 11.6], [-5.99, 4.24, 11.6], [2.4, 6.35, 12.37], [0.01, 7.69, 13.71], [0.0, 5.0, 13.72], [2.39, 6.39, 15.1], [-6.02, 4.22, 15.83], [-3.57, 4.22, 15.83], [-0.03, 6.36, 17.68], [-4.93, 4.37, 18.01], [2.6, 5.48, 17.9], [-2.4, 6.36, 6.97], [3.59, 4.24, 7.41], [5.99, 4.24, 7.4], [2.4, 2.12, 8.12], [4.79, 3.49, 9.51], [-2.4, 4.99, 9.51], [2.4, 2.12, 10.84], [5.99, 4.24, 11.6], [3.59, 4.24, 11.6], [-2.4, 6.35, 12.37], [2.4, 3.5, 13.69], [-4.78, 4.98, 13.69], [-2.25, 6.31, 15.09], [3.61, 4.25, 15.81], [5.99, 4.17, 15.81], [2.38, 2.13, 16.1], [4.22, 3.08, 17.97], [-2.1, 4.39, 18.02], [-0.0, 2.12, 6.97], [-1.2, 4.24, 7.41], [1.2, 4.24, 7.4], [-2.4, 2.12, 8.12], [-0.0, 3.49, 9.51], [-0.0, 0.75, 9.51], [-2.4, 2.12, 10.84], [1.2, 4.24, 11.6], [-1.2, 4.24, 11.6], [0.0, 2.12, 12.37], [-2.4, 3.46, 13.71], [4.8, 4.99, 13.7], [-0.08, 2.11, 15.07], [-1.15, 4.23, 15.83], [1.21, 4.33, 15.83], [-2.37, 2.11, 16.66], [0.6, 3.31, 17.97], [-0.55, 0.65, 17.99], [3.08, 5.81, 31.51], [1.71, 7.02, 29.33], [-3.77, 3.39, 28.12], [3.08, 5.81, 26.91], [1.71, 7.03, 24.73], [3.08, 5.81, 22.53], [-3.76, 3.36, 21.28], [1.68, 6.98, 20.11], [-0.0, 6.41, 31.51], [-1.37, 7.62, 29.33], [0.34, 8.23, 28.12], [-0.0, 6.42, 26.91], [-1.37, 7.64, 24.73], [-0.01, 6.41, 22.57], [0.34, 8.22, 21.35], [-1.35, 7.59, 20.15], [1.03, 3.39, 31.51], [-0.35, 4.6, 29.33], [1.37, 5.2, 28.12], [1.03, 3.39, 26.91], [-0.34, 4.61, 24.73], [1.0, 3.38, 22.55], [1.37, 5.2, 21.36], [-0.34, 4.62, 20.16], [4.11, 2.78, 31.51], [2.73, 3.99, 29.33], [4.45, 4.6, 28.12], [4.11, 2.79, 26.91], [2.74, 4.01, 24.73], [4.1, 2.79, 22.56], [4.45, 4.61, 21.3], [2.73, 3.98, 20.16], [-2.06, 3.99, 31.51], [-3.43, 5.2, 29.33], [-1.71, 5.81, 28.12], [-2.05, 4.0, 26.91], [-3.42, 5.22, 24.73], [-2.08, 3.97, 22.53], [-1.72, 5.8, 21.37], [-3.43, 5.23, 20.16], [-1.03, 0.97, 31.51], [-2.4, 2.17, 29.33], [-0.69, 2.78, 28.12], [-1.03, 0.97, 26.91], [-2.39, 2.19, 24.73], [-1.05, 0.98, 22.53], [-0.72, 2.77, 21.29], [-2.39, 2.17, 19.97], [-5.14, 4.6, 31.51], [0.68, 1.57, 29.33], [2.39, 2.18, 28.12], [-5.13, 4.6, 26.91], [0.69, 1.58, 24.73], [-5.14, 4.58, 22.54], [2.39, 2.18, 21.37], [0.71, 1.57, 20.14]], "largest_force_eV_per_A": 0.029}, "run_times": ["structure search with the learned potential PET-MAD and D3 (110 atoms): 184 s on 16 vCPUs (AMD EPYC).", "r²SCAN+rVV10 relaxation of a slab in our DFT code, 5 runs (54 to 110 atoms): 37 to 183 s each on 16 vCPUs (Intel Xeon).", "r²SCAN+rVV10 single point of a slab in our DFT code, 5 runs (54 to 110 atoms): 54 to 392 s each on 16 vCPUs (Intel Xeon)."]}